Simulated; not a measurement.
{"material": "amorphous Ti₀.₆Sr₀.₄O₁.₆ on Si", "family": "amorphous insulators on silicon, germanium and other cubic channels", "design": {"channel": "Si", "host": "Ti", "guest": "Sr", "share": 0.4, "nitrogen": 0}, "what": "one cell of amorphous Ti₀.₆Sr₀.₄O₁.₆", "formula": "Sr16Ti24O64", "method": "Quenched from the melt with the learned potential PET-MAD, which also gave the vibrations, and relaxed with its cell in r²SCAN (our DFT code). The gap with vibrations is from one snapshot, so its difference from the gap at rest is noisy. A gap is at Γ. It passes over one filled level for every 20 anions, and up to as many empty ones that are spread over fewer than ten atoms. The optical permittivity is from r²SCAN in VASP.", "check_against_measurements": {"summary": "This method failed its check, against internal photoemission from one group on 12 channels and photoemission from seven groups on silicon. Between channels, a change in the insulator's conduction edge over the channel's valence edge was 0.68 eV off (root mean square), where 0.5 was allowed and predicting no change gives 0.70. A change of insulator was 0.69 eV off for electrons, against 0.64, and 0.87 for holes, against 0.92. Without silica, both were about twice as far off as predicting no change. Against internal photoemission, the conduction edges of insulators other than silica lay 0.5 eV too low on silicon, on average, and 0.5 eV too high on germanium. Barriers for holes were 0.7 eV too high on average, and Al₂O₃'s and HfO₂'s on silicon 0.9 to 2.3 eV too high. Nine of the alloy channels weren't compared, SiGe among them. The channel's gap, which the barrier for electrons subtracts, is unchecked, as are the density, the permittivity and the bonds.", "properties": {}}, "caveats": ["By our own rule, a cell is partly crystallised if its cations' strongest Bragg peak is over half a perfect crystal's. Glassy ones have 0.15 to 0.4 of it, and some lie between.", "The hybrid's gaps of these glasses can miss those of real films by about 2 eV either way. Silica's is 9.9 eV against a measured 8.9 (Afanas'ev and Stesmans, 2000)."], "quench_ps": 14.7, "partly_crystallised": false, "density_g_cm3": 3.922, "optical_permittivity_zz": 3.86, "gap_ev": {"r2scan": 3.687, "hse06": 4.942, "dielectric_dependent_pbe0": 5.8, "dielectric_dependent_pbe0_with_vibrations": 5.313}, "cations": {"Sr": {"anions_around": 6.562, "median_bond_angstrom": 2.518}, "Ti": {"anions_around": 5.292, "median_bond_angstrom": 1.913}}, "largest_force_left_ev_angstrom": 0.037, "structure_from_learned_potential": {"lattice_angstrom": [[11.473, 0.0, 0.0], [0.0, 11.473, 0.0], [0.0, 0.0, 11.473]], "sites_fractional": [["Sr", 0.3349, 0.2083, 0.3484], ["Sr", 0.4704, 0.9035, 0.8825], ["O", 0.2058, 0.1134, 0.8988], ["Ti", 0.0009, 0.7008, 0.5297], ["O", 0.878, 0.9432, 0.7704], ["O", 0.7702, 0.1103, 0.9185], ["O", 0.8236, 0.2241, 0.4265], ["Ti", 0.5822, 0.4213, 0.4027], ["O", 0.0693, 0.8408, 0.5457], ["Ti", 0.8197, 0.8292, 0.3137], ["Sr", 0.759, 0.8909, 0.5893], ["O", 0.483, 0.5499, 0.4027], ["Ti", 0.4284, 0.6675, 0.0831], ["Ti", 0.6732, 0.7725, 0.0634], ["Sr", 0.0547, 0.4684, 0.9784], ["Sr", 0.8505, 0.2375, 0.1119], ["O", 0.5118, 0.2892, 0.4315], ["O", 0.8715, 0.744, 0.4258], ["O", 0.2261, 0.891, 0.3065], ["O", 0.3464, 0.266, 0.9422], ["O", 0.0698, 0.7217, 0.0189], ["Sr", 0.9717, 0.7529, 0.8199], ["Ti", 0.0086, 0.86, 0.0901], ["O", 0.8418, 0.7012, 0.6438], ["Ti", 0.1348, 0.2402, 0.5892], ["O", 0.0109, 0.1821, 0.6605], ["O", 0.5526, 0.712, 0.9725], ["Ti", 0.4898, 0.9388, 0.4066], ["Ti", 0.4623, 0.6611, 0.5998], ["O", 0.2589, 0.4132, 0.3159], ["O", 0.1978, 0.8376, 0.8412], ["O", 0.3022, 0.6147, 0.5893], ["O", 0.4533, 0.3248, 0.1869], ["O", 0.3125, 0.6097, 0.1828], ["Ti", 0.5815, 0.3961, 0.1085], ["O", 0.548, 0.6989, 0.201], ["Ti", 0.5849, 0.6881, 0.365], ["Ti", 0.2907, 0.9488, 0.1842], ["O", 0.4579, 0.3213, 0.7174], ["O", 0.7893, 0.7176, 0.1813], ["O", 0.441, 0.9883, 0.2623], ["O", 0.8903, 0.5068, 0.5095], ["Ti", 0.7687, 0.5777, 0.5663], ["Ti", 0.7814, 0.4677, 0.8942], ["O", 0.1562, 0.9188, 0.0794], ["O", 0.7098, 0.584, 0.363], ["O", 0.4649, 0.5054, 0.0646], ["Ti", 0.3289, 0.4429, 0.1814], ["O", 0.186, 0.4792, 0.7962], ["O", 0.6158, 0.0336, 0.4686], ["O", 0.378, 0.03, 0.7498], ["O", 0.4525, 0.7768, 0.6981], ["O", 0.6632, 0.4097, 0.2488], ["Sr", 0.3806, 0.4645, 0.8706], ["O", 0.451, 0.7789, 0.4429], ["Sr", 0.5452, 0.1017, 0.1158], ["Ti", 0.1731, 0.5291, 0.6527], ["O", 0.2259, 0.3873, 0.0786], ["O", 0.9069, 0.4674, 0.2007], ["O", 0.5288, 0.1317, 0.8874], ["Ti", 0.3316, 0.1658, 0.8126], ["O", 0.5098, 0.549, 0.7056], ["O", 0.928, 0.9467, 0.9951], ["Sr", 0.0551, 0.9926, 0.3989], ["O", 0.751, 0.4986, 0.725], ["O", 0.8415, 0.9752, 0.4053], ["O", 0.0593, 0.2363, 0.0339], ["O", 0.654, 0.9122, 0.7821], ["O", 0.3838, 0.0099, 0.4912], ["Sr", 0.2774, 0.6695, 0.3743], ["Ti", 0.7752, 0.5436, 0.206], ["Ti", 0.7433, 0.1019, 0.3798], ["Ti", 0.6548, 0.2187, 0.8771], ["O", 0.7114, 0.5113, 0.058], ["O", 0.6575, 0.4312, 0.5452], ["O", 0.6396, 0.9214, 0.0482], ["O", 0.6778, 0.2455, 0.7153], ["O", 0.6268, 0.6831, 0.5488], ["O", 0.7226, 0.1124, 0.2288], ["O", 0.0884, 0.6207, 0.4316], ["O", 0.1126, 0.3997, 0.5722], ["O", 0.8604, 0.3376, 0.909], ["Sr", 0.6542, 0.6932, 0.7866], ["Sr", 0.8516, 0.3156, 0.6135], ["Sr", 0.9944, 0.1115, 0.8593], ["Ti", 0.2189, 0.7825, 0.9797], ["O", 0.0631, 0.6369, 0.6709], ["O", 0.8907, 0.5731, 0.9022], ["O", 0.6136, 0.3986, 0.8725], ["O", 0.7763, 0.7808, 0.9396], ["O", 0.6492, 0.2693, 0.046], ["O", 0.9583, 0.8811, 0.2377], ["Sr", 0.269, 0.8813, 0.6421], ["Sr", 0.5065, 0.145, 0.6099], ["O", 0.3192, 0.6589, 0.955], ["O", 0.2643, 0.2135, 0.6738], ["Sr", 0.044, 0.4262, 0.3689], ["Ti", 0.2163, 0.2141, 0.0331], ["Ti", 0.7705, 0.9452, 0.8835], ["Ti", 0.5901, 0.4001, 0.7061], ["O", 0.3601, 0.8397, 0.0769], ["O", 0.6566, 0.8373, 0.353], ["O", 0.1421, 0.1865, 0.4414], ["O", 0.2721, 0.1153, 0.1536]]}, "structure_after_r2scan": {"lattice_angstrom": [[11.683, -0.227, 0.237], [-0.227, 11.253, 0.167], [0.237, 0.167, 11.524]], "sites_fractional": [["Sr", 0.3319, 0.2023, 0.3492], ["Sr", 0.4754, 0.9133, 0.8808], ["O", 0.198, 0.1123, 0.8997], ["Ti", 0.9961, 0.6934, 0.5293], ["O", 0.8842, 0.9445, 0.7678], ["O", 0.7798, 0.1049, 0.9229], ["O", 0.8275, 0.2344, 0.4382], ["Ti", 0.5788, 0.4276, 0.4115], ["O", 0.0642, 0.8373, 0.5536], ["Ti", 0.8221, 0.8315, 0.3127], ["Sr", 0.7749, 0.8986, 0.5943], ["O", 0.4813, 0.5542, 0.4166], ["Ti", 0.43, 0.6724, 0.0836], ["Ti", 0.6839, 0.756, 0.0566], ["Sr", 0.069, 0.4802, 0.9808], ["Sr", 0.8573, 0.2562, 0.1036], ["O", 0.5014, 0.293, 0.4363], ["O", 0.8691, 0.7459, 0.4273], ["O", 0.2294, 0.8842, 0.3067], ["O", 0.3425, 0.2624, 0.938], ["O", 0.0735, 0.7096, 0.0189], ["Sr", 0.9756, 0.7536, 0.8144], ["Ti", 0.0122, 0.8483, 0.0876], ["O", 0.8384, 0.703, 0.6442], ["Ti", 0.1226, 0.2363, 0.5833], ["O", 0.9948, 0.1866, 0.6595], ["O", 0.5514, 0.7192, 0.9716], ["Ti", 0.4926, 0.9455, 0.4035], ["Ti", 0.4604, 0.6616, 0.5984], ["O", 0.2496, 0.4064, 0.3148], ["O", 0.2022, 0.8348, 0.8408], ["O", 0.2982, 0.62, 0.5897], ["O", 0.4454, 0.3212, 0.1862], ["O", 0.3149, 0.6096, 0.1879], ["Ti", 0.5734, 0.3945, 0.1087], ["O", 0.5509, 0.695, 0.2005], ["Ti", 0.5836, 0.6933, 0.3602], ["Ti", 0.2909, 0.9505, 0.1814], ["O", 0.4475, 0.3076, 0.7278], ["O", 0.7952, 0.7149, 0.1787], ["O", 0.4384, 0.9964, 0.2624], ["O", 0.886, 0.516, 0.5109], ["Ti", 0.7616, 0.5863, 0.5617], ["Ti", 0.7782, 0.4759, 0.8914], ["O", 0.1602, 0.9091, 0.0805], ["O", 0.7044, 0.586, 0.3648], ["O", 0.4652, 0.5093, 0.0654], ["Ti", 0.3257, 0.4404, 0.1815], ["O", 0.1868, 0.472, 0.7963], ["O", 0.6208, 0.0396, 0.458], ["O", 0.3851, 0.0434, 0.7532], ["O", 0.451, 0.7802, 0.6933], ["O", 0.6469, 0.4162, 0.2494], ["Sr", 0.3755, 0.4675, 0.8771], ["O", 0.4548, 0.7821, 0.4376], ["Sr", 0.5825, 0.0797, 0.1264], ["Ti", 0.1714, 0.525, 0.6535], ["O", 0.231, 0.3894, 0.074], ["O", 0.8962, 0.4629, 0.2013], ["O", 0.5492, 0.1176, 0.9168], ["Ti", 0.3219, 0.1755, 0.802], ["O", 0.5002, 0.5453, 0.705], ["O", 0.9399, 0.9271, 0.9846], ["Sr", 0.0603, 0.9808, 0.393], ["O", 0.7386, 0.5061, 0.7293], ["O", 0.8494, 0.9789, 0.4039], ["O", 0.0578, 0.2464, 0.0257], ["O", 0.6613, 0.9159, 0.7828], ["O", 0.3903, 0.0121, 0.4933], ["Sr", 0.2778, 0.6673, 0.3773], ["Ti", 0.7694, 0.5422, 0.2066], ["Ti", 0.7587, 0.1083, 0.3817], ["Ti", 0.666, 0.2168, 0.8888], ["O", 0.7116, 0.5215, 0.0558], ["O", 0.6527, 0.4323, 0.552], ["O", 0.6725, 0.9104, 0.0492], ["O", 0.6685, 0.2478, 0.7234], ["O", 0.6256, 0.6906, 0.5489], ["O", 0.7502, 0.1209, 0.2302], ["O", 0.0821, 0.6283, 0.4202], ["O", 0.1125, 0.4005, 0.5654], ["O", 0.8321, 0.3314, 0.8933], ["Sr", 0.6403, 0.6964, 0.7802], ["Sr", 0.8468, 0.3259, 0.6275], ["Sr", 0.9959, 0.1142, 0.858], ["Ti", 0.2219, 0.7807, 0.9802], ["O", 0.0565, 0.6235, 0.6674], ["O", 0.9053, 0.56, 0.895], ["O", 0.6014, 0.3996, 0.8804], ["O", 0.7767, 0.7628, 0.9247], ["O", 0.6539, 0.2716, 0.0544], ["O", 0.9597, 0.8824, 0.2329], ["Sr", 0.2718, 0.8858, 0.6436], ["Sr", 0.5166, 0.148, 0.6049], ["O", 0.3202, 0.6584, 0.9606], ["O", 0.2441, 0.2031, 0.6677], ["Sr", 0.0322, 0.4275, 0.3685], ["Ti", 0.2112, 0.2111, 0.029], ["Ti", 0.7755, 0.9398, 0.8827], ["Ti", 0.5824, 0.3958, 0.7195], ["O", 0.3651, 0.8452, 0.0745], ["O", 0.6613, 0.8434, 0.3413], ["O", 0.1354, 0.1762, 0.4407], ["O", 0.2549, 0.1132, 0.1575]]}, "run_times": ["r²SCAN and HSE06 on the channel's crystal in our DFT code (8 atoms): 26 s on 16 vCPUs (Intel Xeon).", "melt, quench and vibrations of the glass with PET-MAD, 6 runs (104 atoms): 2,027 to 2,237 s each on 4 vCPUs (AMD EPYC).", "r²SCAN relaxation of the glass in our DFT code, 6 runs (104 atoms): 113 to 345 s each on 16 vCPUs (AMD EPYC).", "levels of the glass in our DFT code, once with HSE06 and twice with dielectric-dependent PBE0, 6 runs (104 atoms): 245 to 674 s each on 16 vCPUs (AMD EPYC, Intel Xeon).", "melt and quench of the insulator on the channel with PET-MAD, 10 runs (221 atoms): 773 to 1,249 s each on 16 vCPUs (AMD EPYC, Intel Xeon).", "r²SCAN relaxation of the stack in our DFT code, 10 runs (221 atoms): 210 to 404 s each on 16 vCPUs (AMD EPYC, Intel Xeon)."]}